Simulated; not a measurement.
{"formula": "HfTiAs2", "space_group": "P6_3mc", "property": "orbital make-up of the electronic states", "method": {"name": "r²SCAN, with Löwdin's projections of the states", "program": "our DFT code", "known_error": "In our tests on 61 crystals, our DFT code and VASP agreed within 0.05 eV on a centre and 1 point on a share nine times in ten, but another choice of orbitals often changes a share by 10 to 60% of itself, and typically moves a centre by 0.1 eV, or by 0.3 for an early metal's d and 0.7 for a metal's p."}, "notes": ["Our DFT code projects the states on free atoms' orbitals, made orthogonal by Löwdin's method, and our own script averages over energy, so counts and shares are approximate.", "A shell's centre is the mean energy of the middle 80% of its filled states, over all its element's atoms, and its marks are the means around their 10% and 90% points. Its count includes its share of the bonds, so a formally empty shell has one too.", "Energies are from the Fermi level, and states are counted down to −17 eV. A shell may have gaps between its marks, so its centre is a mean and needn't be a level. Weight in a distant band can pull a mark far out, and the centre too.", "Densities of states are of both spins, and are converged to about 5%, except beside narrow peaks and in dips. Those at the Fermi level are averaged over about 0.1 eV, so beside a steep edge they take in its tail.", "The rest of the states lies in shells that aren't named, such as most elements' outer s, or in no orbital, as between the atoms. Most metals' empty p shells aren't projected on, so their neighbours' counts and shares take in part of that weight.", "These states are calculated without spin–orbit coupling, which would split Hf 5d."], "values": {"filled_shells": {"Hf 5d": {"electrons_per_atom": 3.1, "centre_eV": null, "lower_mark_eV": null, "upper_mark_eV": -0.6}, "Ti 3d": {"electrons_per_atom": 2.9, "centre_eV": -2.5, "lower_mark_eV": -6.3, "upper_mark_eV": -0.3}, "As 4s": {"electrons_per_atom": 1.5, "centre_eV": -11.88, "lower_mark_eV": -12.9, "upper_mark_eV": -10.0}, "As 4p": {"electrons_per_atom": 3.8, "centre_eV": -3.94, "lower_mark_eV": -5.9, "upper_mark_eV": -2.3}}, "states_at_the_fermi_level_per_eV_per_atom": 0.39, "mean_states_per_eV_per_atom_in_ranges_from_the_fermi_level": {"−1.5 to 0 eV": 0.35, "−0.3 to 0 eV": 0.37, "0 to 0.3 eV": 0.4, "0 to 1.5 eV": 0.95}, "shares_at_the_fermi_level_percent": {"Ti 3d": 63, "Hf 5d": 27, "As 4p": 5, "the rest": 4}, "states_at_the_fermi_level_per_eV_per_atom_of_its_element": {"Hf 5d": 0.43, "Ti 3d": 1.0, "As 4s": 0.003, "As 4p": 0.042}}, "structure": {"cell": {"a": 3.726, "c": 12.346}, "sites": [["Hf", "2b", "1/3", "2/3", 0], ["Ti", "2b", "1/3", "2/3", 0.2654], ["As", "2a", 0, 0, 0.3748], ["As", "2b", "1/3", "2/3", 0.637]], "relaxed_in": "r²SCAN", "starting_structure": "a calculated one from the Open Quantum Materials Database"}, "ground_state": {"method": "r²SCAN", "program": "our DFT code", "energy_above_hull_meV_per_atom": 0, "magnetic_order": "none"}, "notes_on_the_results": {"notes": ["Part of Hf 5d lies far down, among the s bands, which pull its lower mark down to −9.4 eV, and can pull its centre too, which comes out at −3.47 eV, so neither is given as a value.", "Within 1.5 eV of the Fermi level the density of states, per eV and atom and averaged over about 0.1 eV, is highest (1.62) at +1.05 eV. Within 1.5 eV of the Fermi level it is lowest (0.17) at the lower end of that range."]}, "run_times": {"this_property": ["Our DFT code, r²SCAN single point with density of states (8 atoms, 363 k-points, 2,400-point k-mesh for the density of states): 71 s on 4 vCPUs (AMD EPYC)."]}}